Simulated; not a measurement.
{"formula": "BiCrI6", "space_group": "C2", "property": "magnetic ground state among collinear orders", "method": {"name": "r²SCAN+U+rVV10 (U = 1 eV on Cr)", "program": "dft", "known_error": "On oxides and halides with a U in our tests, it told rightly whether a magnet has a net moment or is an antiferromagnet in 158 of 184, missed measured ordered moments by 0.3 μB on average, and gave an order to 10 of 11 that really have none. Its competing phases and elements may have used any of our builds. Put on one zero, their energies agreed within 0.13 meV per atom in nine of ten, but about one magnetic run in fifty ended in another state."}, "notes": ["The moments are spins alone, and a site's is that within a sphere whose radius is about 0.4 of its atom's shortest bond.", "A label such as I1 counts that element's sites, in the structure's order.", "The values with spin–orbit coupling rest on a further run, with no atom moved and the spins started along c. All the others leave it out.", "In our tests on five chlorides and bromides, the gap in r²SCAN with a U was up to 1.5 eV too narrow.", "With spin–orbit coupling a gap in r²SCAN+U+rVV10 is usually too narrow, so it needn't be nearer the real one than the gap without."], "caution": "Some of these results are doubtful; see the notes after them.", "values": {"magnetic_order": "ferromagnetic", "kind_of_order_is_decided_in_this_method": true, "net_moment_μB_per_formula_unit": 3.0, "magnetisation_T": 0.11, "site_moments_μB": {"Cr": 3.19, "I1": -0.05, "I2": -0.05, "I3": -0.05}, "with_spin_orbit": {"sizes_of_spin_moments_μB": {"Cr": 3.21}, "net_spin_moment_μB_per_formula_unit": 3.02}, "without_it_on_the_same_k_points": {"sizes_of_spin_moments_μB": {"Cr": 3.19}, "net_spin_moment_μB_per_formula_unit": 3.0}, "list_of_orders": [{"order": "parallel spins", "energy_meV_per_magnetic_atom": 0}, {"order": "spins opposed in none of the Cr–Cr pairs at 7.19 Å and 2/3 at 7.31 Å", "energy_meV_per_magnetic_atom": 0.7}, {"order": "spins opposed in all of the Cr–Cr pairs at 7.19 Å and none at 7.31 Å", "energy_meV_per_magnetic_atom": 1.1}, {"order": "spins opposed in half of the Cr–Cr pairs at 7.19 Å and 1/3 at 7.31 Å", "energy_meV_per_magnetic_atom": 1.5}]}, "structure": {"cell": {"a": 7.299, "b": 12.67, "c": 7.187, "beta": 109.39}, "sites": [["Bi", "2a", 0, 0, 0], ["Cr", "2a", 0, 0.6671, 0], ["I", "4c", 0.2343, 0.817, 0.2489], ["I", "4c", 0.2266, 0.6705, 0.7603], ["I", "4c", 0.2272, 0.5143, 0.2459]], "relaxed_in": "r²SCAN+U+rVV10 (U = 1 eV on Cr)", "starting_structure": "a calculated one from the Open Quantum Materials Database"}, "ground_state": {"method": "r²SCAN+U+rVV10", "program": "dft", "energy_above_hull_meV_per_atom": 24}, "notes_on_the_results": {"notes": ["By their coarse meshes of k-points, the list's energies can be several meV off.", "This is the lowest state found from seven collinear starts. The list's distances and energies, per Cr, are from rougher runs with fewer k-points, on the structure relaxed from parallel spins. With the full k-points, and relaxed only where that promised a gain, the best other state lies 0.8 meV per Cr higher. The list leaves out further states, from +2.6 up."]}}